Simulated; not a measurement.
{"material": "amorphous Ge₃₂Se₂₈Te₂₁S₁₉", "nominal_atomic_percent": {"Ge": 32.0, "S": 19.0, "Se": 28.0, "Te": 21.0}, "how_its_cells_were_made": "A learned potential (a NEP) cooled 6 melts of about 100 atoms (starting temperature 1200 K) at 0.7 K/ps, under 0.3 GPa, and another, PET-MAD, annealed them. VASP, in r²SCAN+rVV10 without spin, then relaxed each glass's atoms and volume at 0 K. The melts were cooled under a load, which was chosen to bring six trial glasses near their measured densities. So fast a quench leaves more disorder than a real glass has, and the composition may really crystallise or unmix.", "cells": 6, "density": {"method": "The volume that VASP's r²SCAN+rVV10 gave after the learned potential's quench.", "known_error": "It was about 4% under the measured density in 32 chalcogenide glasses and films.", "g_per_cm3": 4.24}, "thermal_conductivity": {"method": "Calculated by the harmonic theory of Allen and Feldman, in r²SCAN+rVV10 without spin, by our plane-wave PAW DFT code. That relaxed each cell's atoms again at its volume, to 0.003 eV/Å, and found its force constants by perturbation theory, at 300 eV and Γ. They were interpolated to 4×4×4 wavevectors, with the long-ranged forces of the Born charges. Those forces are left out in cell 1, and the levels there are smeared by 0.05 eV. A mode's diffusivity sums its couplings to the others by the heat flux, and we gave that sum's delta function a Gaussian's standard deviation of 0.43 to 0.45 meV, which is four spacings of the lower half of the modes. The modes have Bose–Einstein statistics, and the structure is frozen at every temperature. Anharmonicity, the long free paths of sound waves, any electrons' heat and a film's interfaces are left out.", "known_error": "It usually reads low, and it failed its check on changes. For about 35 chalcogenide glasses and films at room temperature, it gave a median of about 0.75 of the measured value, and 0.6 to 1.15 for eight in ten. Most bulk selenides read about 0.7, as did Ge₂Sb₂Te₅, the best-measured film, while one laboratory's films and two Te-rich glasses mostly read high. It followed the changes among bulk Ge–Ga–Se glasses, but among like tellurides it did worse than assuming none. Other temperatures are unchecked, and many such glasses soften or crystallise below 600 K.", "numerical_tests": "In tests on about ten chalcogenide cells, another k-point moved the value at 300 K by up to 4%, and the recommended 500 eV by about 1% at most. Leaving out the Born charges' forces lowered it by 2 to 6%. VASP's force constants, with our own sum, gave 7% more in one cell. Twice the atoms moved GeSe₂'s by −1 ± 3%.", "at_300_k_w_per_m_k": 0.139, "its_standard_error_over_the_cells": 0.002, "by_cell_at_300_k_w_per_m_k": {"1": 0.143, "2": 0.139, "3": 0.139, "4": 0.148, "5": 0.134, "6": 0.134}, "thermal_diffusivity_at_300_k_mm2_per_s": 0.111, "by_temperature_w_per_m_k": {"100 K": 0.125, "150 K": 0.133, "200 K": 0.137, "250 K": 0.138, "300 K": 0.139, "400 K": 0.141, "500 K": 0.141, "600 K": 0.141}, "notes_on_the_results": {"cautions": ["Cell 1: Its response to a field was very uneven, or off by over 10% by the program's estimate, so it was run again without the field."]}}, "minimum_thermal_conductivity": {"method": "Cahill and Pohl's formula, for comparison, with the speeds of sound from Voigt's averages of VASP's r²SCAN+rVV10 elastic constants. For those a learned potential proposed how the ions follow a strain.", "known_error": "It reads high. For about 35 chalcogenides, the value at 300 K was a median 1.3 times the measured one, and 1.1 to 2.1 for eight in ten. Such cells' Young's moduli average about 14% under the measured ones, so the speeds are probably a little low.", "longitudinal_and_transverse_speeds_km_per_s": [2.33, 1.3], "at_300_k_w_per_m_k": 0.28, "at_high_temperature_w_per_m_k": 0.28}, "thermodynamics": {"method": "Our harmonic sums over the same r²SCAN+rVV10 modes of our DFT code, at constant volume.", "known_error": "They weren't checked against measurements. They leave out anharmonicity, expansion, the glass transition and the configurational entropy.", "heat_capacity_j_per_g_k": {"100 K": 0.209, "150 K": 0.253, "200 K": 0.277, "250 K": 0.29, "300 K": 0.298, "400 K": 0.307, "500 K": 0.311, "600 K": 0.313}, "vibrational_entropy_at_300_k_j_per_k_and_mole_of_atoms": 39.3, "zero_point_energy_mev_per_atom": 29.9}, "vibrations": {"method": "Our sums over the same harmonic r²SCAN+rVV10 modes and Allen–Feldman diffusivities of our DFT code, with the cells pooled. A participation ratio is 1 where all atoms share a mode's energy equally.", "known_error": "They weren't checked against measurements. In four cells of various glasses, VASP's wavenumbers agreed within about 5 cm⁻¹ (root mean square). So small a cell describes the lowest band poorly, and overstates a localised mode's participation ratio.", "columns": ["per cent of the modes", "their mean diffusivity in mm²/s", "per cent of the conductivity at 300 K", "their mean participation ratio at Γ", "per cent of the infrared intensity at Γ, by the Born charges of cells 2, 3, 4, 5 and 6"], "by_wavenumber_per_cm": {"0 to 50": [14.7, 0.307, 43.6, 0.37, 1.3], "50 to 100": [25.2, 0.152, 36.7, 0.41, 5.3], "100 to 150": [15.0, 0.075, 10.6, 0.3, 6.3], "150 to 200": [11.4, 0.028, 3.0, 0.15, 7.8], "200 to 250": [10.8, 0.023, 2.2, 0.11, 17.6], "250 to 300": [9.9, 0.028, 2.4, 0.12, 20.1], "300 to 350": [4.7, 0.017, 0.6, 0.05, 17.2], "350 to 400": [6.3, 0.017, 0.8, 0.05, 20.9], "400 to 450": [2.0, 0.005, 0.1, 0.03, 3.5]}}, "dielectric_response": {"method": "Perturbation theory in r²SCAN+rVV10 by our DFT code, on one shifted k-point, with the ions' part from the harmonic modes at Γ. One soft mode can dominate that part in a cell, so these are medians over cells 2, 3, 4, 5 and 6.", "known_error": "These weren't checked against measurements, and defect levels in a quenched cell's gap can inflate them. In 99 chalcogenide cells the electronic constant was a median 6% above that of a method in VASP, and the static one 9%. In cells 2, 3 and 6, the program warned that the k-points may be too few for this response.", "electronic_dielectric_constant": 7.6, "static_dielectric_constant": 11.5, "mean_born_charges_e": {"Ge": 2.4, "S": -1.67, "Se": -1.35, "Te": -0.36}}, "run_times": ["r²SCAN+rVV10 relaxation, perturbation theory with a field and Allen–Feldman sums in our DFT code, 6 runs (100 atoms): 831 to 998 s each on 16 vCPUs (AMD EPYC).", "r²SCAN+rVV10 relaxation, perturbation theory and Allen–Feldman sums in our DFT code (100 atoms): 703 s on 16 vCPUs (AMD EPYC)."]}